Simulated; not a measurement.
{"formula": "BaIn2O4", "space_group": "P2_1/m", "property": "infrared spectrum", "method": {"name": "r²SCAN, from the harmonic vibrations at Γ and the Born charges", "program": "dft", "known_error": "In our tests of r²SCAN on 200 measured infrared and Raman lines of 41 crystals, half of the frequencies were within 1.6% and nine in ten within 7%, soft ones worst, but no intensity was compared with a measurement."}, "notes": ["By symmetry, the optical modes are 14Ag + 7Bg, seen in Raman spectra alone; and 6Au + 12Bu, seen in infrared spectra alone.", "Only a few kinds of bond are examined in naming a mode's motion, so it may also stretch others.", "The lines are at their harmonic, transverse frequencies. Stability away from Γ wasn't calculated. Intensities are areas, averaged over directions and for a mole of the formula as it's written. A relative one has the largest as 100, and is null where symmetry forbids the line. Brackets give the direction of the field that is absorbed. Only the main shares of the kinetic energy are given.", "The remaining notes are on the crystal's structure and ground state.", "The gap in r²SCAN is typically 20 to 30% too narrow, by our tests."], "caution": "Some of these results are doubtful; see the notes after them.", "structure": {"cell": {"a": 6.379, "b": 4.352, "c": 8.09, "beta": 101.19}, "sites": [["Ba", "2e", 0.2315, 0.25, 0.4267], ["In", "2e", 0.3457, 0.25, 0.8684], ["In", "2e", 0.8442, 0.25, 0.8883], ["O", "2e", 0.0396, 0.25, 0.6946], ["O", "2e", 0.1454, 0.25, 0.0702], ["O", "2e", 0.5593, 0.25, 0.6895], ["O", "2e", 0.6376, 0.25, 0.0693]], "relaxed_in": "r²SCAN", "starting_structure": "a calculated one from the Open Quantum Materials Database"}, "values": {"infrared_active_lines": 18, "strongest_line_cm-1": 338, "its_intensity_km_per_mol": 1249, "total_intensity_km_per_mol": 4511, "highest_polar_longitudinal_frequency_cm-1": 550, "lines": [{"frequency_cm-1": 61, "symmetry": "Bu (⊥ b)", "relative_intensity": 2, "raman_active": false, "kinetic_energy": "Ba 67%, In 28%"}, {"frequency_cm-1": 87, "symmetry": "Au (∥ b)", "relative_intensity": 2, "raman_active": false, "kinetic_energy": "Ba 56%, In 40%"}, {"frequency_cm-1": 94, "symmetry": "Bg", "relative_intensity": null, "raman_active": true, "kinetic_energy": "Ba 92%"}, {"frequency_cm-1": 103, "symmetry": "Ag", "relative_intensity": null, "raman_active": true, "kinetic_energy": "Ba 61%, In 36%"}, {"frequency_cm-1": 114, "symmetry": "Ag", "relative_intensity": null, "raman_active": true, "kinetic_energy": "In 78%"}, {"frequency_cm-1": 120, "symmetry": "Ag", "relative_intensity": null, "raman_active": true, "kinetic_energy": "Ba 93%"}, {"frequency_cm-1": 121, "symmetry": "Bg", "relative_intensity": null, "raman_active": true, "kinetic_energy": "In 95%"}, {"frequency_cm-1": 132, "symmetry": "Au (∥ b)", "relative_intensity": 0, "raman_active": false, "kinetic_energy": "In 85%"}, {"frequency_cm-1": 138, "symmetry": "Bu (⊥ b)", "relative_intensity": 0, "raman_active": false, "kinetic_energy": "In 85%"}, {"frequency_cm-1": 151, "symmetry": "Ag", "relative_intensity": null, "raman_active": true, "kinetic_energy": "In 64%, Ba 31%"}, {"frequency_cm-1": 162, "symmetry": "Bu (⊥ b)", "relative_intensity": 10, "raman_active": false, "kinetic_energy": "Ba 59%, In 31%"}, {"frequency_cm-1": 162, "symmetry": "Bg", "relative_intensity": null, "raman_active": true, "kinetic_energy": "In 80%"}, {"frequency_cm-1": 185, "symmetry": "Ag", "relative_intensity": null, "raman_active": true, "kinetic_energy": "In 88%"}, {"frequency_cm-1": 218, "symmetry": "Au (∥ b)", "relative_intensity": 0, "raman_active": false, "kinetic_energy": "O 100%"}, {"frequency_cm-1": 228, "symmetry": "Bu (⊥ b)", "relative_intensity": 1, "raman_active": false, "kinetic_energy": "In 88%"}, {"frequency_cm-1": 233, "symmetry": "Bg", "relative_intensity": null, "raman_active": true, "kinetic_energy": "O 97%"}, {"frequency_cm-1": 234, "symmetry": "Ag", "relative_intensity": null, "raman_active": true, "kinetic_energy": "In 89%"}, {"frequency_cm-1": 240, "symmetry": "Bg", "relative_intensity": null, "raman_active": true, "kinetic_energy": "O 89%"}, {"frequency_cm-1": 243, "symmetry": "Au (∥ b)", "relative_intensity": 56, "raman_active": false, "kinetic_energy": "O 89%"}, {"frequency_cm-1": 281, "symmetry": "Bu (⊥ b)", "relative_intensity": 8, "raman_active": false, "kinetic_energy": "O 92%", "motion": "stretches In–O"}, {"frequency_cm-1": 295, "symmetry": "Ag", "relative_intensity": null, "raman_active": true, "kinetic_energy": "O 95%", "motion": "stretches In–O"}, {"frequency_cm-1": 331, "symmetry": "Bu (⊥ b)", "relative_intensity": 23, "raman_active": false, "kinetic_energy": "O 98%", "motion": "stretches In–O"}, {"frequency_cm-1": 336, "symmetry": "Ag", "relative_intensity": null, "raman_active": true, "kinetic_energy": "O 98%", "motion": "stretches In–O"}, {"frequency_cm-1": 338, "symmetry": "Bu (⊥ b)", "relative_intensity": 100, "raman_active": false, "kinetic_energy": "O 84%, In 16%", "motion": "stretches In–O"}, {"frequency_cm-1": 372, "symmetry": "Bu (⊥ b)", "relative_intensity": 85, "raman_active": false, "kinetic_energy": "O 79%, In 20%", "motion": "stretches In–O"}, {"frequency_cm-1": 372, "symmetry": "Ag", "relative_intensity": null, "raman_active": true, "kinetic_energy": "O 93%", "motion": "stretches In–O"}, {"frequency_cm-1": 374, "symmetry": "Au (∥ b)", "relative_intensity": 57, "raman_active": false, "kinetic_energy": "O 93%", "motion": "stretches In–O"}, {"frequency_cm-1": 389, "symmetry": "Ag", "relative_intensity": null, "raman_active": true, "kinetic_energy": "O 93%", "motion": "stretches In–O"}, {"frequency_cm-1": 406, "symmetry": "Bu (⊥ b)", "relative_intensity": 6, "raman_active": false, "kinetic_energy": "O 90%", "motion": "stretches In–O"}, {"frequency_cm-1": 428, "symmetry": "Ag", "relative_intensity": null, "raman_active": true, "kinetic_energy": "O 91%", "motion": "stretches In–O"}, {"frequency_cm-1": 464, "symmetry": "Bu (⊥ b)", "relative_intensity": 2, "raman_active": false, "kinetic_energy": "O 99%", "motion": "stretches In–O"}, {"frequency_cm-1": 467, "symmetry": "Bg", "relative_intensity": null, "raman_active": true, "kinetic_energy": "O 97%", "motion": "stretches In–O"}, {"frequency_cm-1": 468, "symmetry": "Ag", "relative_intensity": null, "raman_active": true, "kinetic_energy": "O 97%", "motion": "stretches In–O"}, {"frequency_cm-1": 473, "symmetry": "Au (∥ b)", "relative_intensity": 5, "raman_active": false, "kinetic_energy": "O 96%", "motion": "stretches In–O"}, {"frequency_cm-1": 492, "symmetry": "Ag", "relative_intensity": null, "raman_active": true, "kinetic_energy": "O 98%", "motion": "stretches In–O"}, {"frequency_cm-1": 501, "symmetry": "Bu (⊥ b)", "relative_intensity": 2, "raman_active": false, "kinetic_energy": "O 96%", "motion": "stretches In–O"}, {"frequency_cm-1": 510, "symmetry": "Ag", "relative_intensity": null, "raman_active": true, "kinetic_energy": "O 95%", "motion": "stretches In–O"}, {"frequency_cm-1": 523, "symmetry": "Bu (⊥ b)", "relative_intensity": 0, "raman_active": false, "kinetic_energy": "O 98%", "motion": "stretches In–O"}, {"frequency_cm-1": 549, "symmetry": "Bg", "relative_intensity": null, "raman_active": true, "kinetic_energy": "O 98%", "motion": "stretches In–O"}]}, "ground_state": {"method": "r²SCAN", "program": "dft", "energy_above_hull_meV_per_atom": 0, "magnetic_order": "none"}, "notes_on_the_results": {"notes": ["The second strongest line, at 372 cm⁻¹, is 85% as strong as the strongest, so a small error could make them change places.", "The Born charges, as means over directions and each element's atoms, are 2.68 for Ba, 3.17 for In and −2.25 for O. A line's dipole needn't follow from the mean Born charges, since their principal values run from −2.77 to −1.64 for O."]}, "run_times": {"this_property": ["r²SCAN DFPT Γ-point phonons, permittivity and Born charges with their ground state (14 atoms, 72 k-points, further k-points of its own for the field's response): 38 s on 16 vCPUs (AMD EPYC)."]}}